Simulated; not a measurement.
{"series": "Core levels after adsorption of SiH2 on hydroxylated crystalline oxides", "what_changes": "the oxide", "about": "These values are gathered from the members' own records, and the series may have further members that aren't given here. A pair of members is compared in the methods that have both. The methods disagree on it if two put it in opposite orders, each by more than any stated margin, and it's otherwise too close to tell if one is within that margin. Signs are counted likewise. A percentage is null where the mean size is within the margin. Agreement between methods doesn't show that they're right.", "quantities": [{"quantity": "Si 2p3/2 binding energy from the clean face's vacuum level, in eV", "methods_and_checks": ["Plane-wave PAW DFT in VASP 6.6.1, as the difference of total energies with and without a core hole, corrected on a surface for the hole's periodic images. Each functional takes the same structure, which r²SCAN+rVV10 in our DFT code relaxed, mostly from a learned potential's proposal. Each element's binding energies are tied to one measured line, so the functionals' agreement on their size shows little, and it's their changes between members that test them. The runs have a frozen core, and on our test molecules r²SCAN's 2p shifts of Al, Si, P and S were on average 6 to 7% larger than all-electron PySCF's, by up to 0.6 eV, and some metals' were off by as large a share or more. A small shift whose initial- and final-state parts nearly cancel can be off by a larger one. A member with unlike atoms of an element gives the sort that its note names. Unless the quantity names an element, that atom can be of another element from one member to the next, as the one that binds comes first. Outside metals each face has its own zero, its vacuum level, so a change of binding energy between faces includes that of their potentials, and spectra wouldn't show it as it stands. Members can differ in their site and coverage, and their own records have the known errors."], "members": [{"member": "hydroxylated α-Al₂O₃(0001), with 15.3 bridging OH per nm²", "note": "2p3/2 of Si in SiH2, bonded to 2 H, and to O of the surface; its sort is unchecked against measurements", "r²SCAN": 104.13, "HSE06": 104.17, "PBEsol": 104.22}, {"member": "α-cristobalite SiO₂(101) with 4.9 single silanols per nm²", "note": "2p3/2 of Si in SiH2, bonded to 2 H, and to O of the surface; its sort is unchecked against measurements", "r²SCAN": 106.05, "HSE06": 106.11, "PBEsol": 106.12}, {"member": "hydroxylated monoclinic HfO₂(-111), with 2.3 terminal OH and 2.3 bridging OH per nm²", "note": "2p3/2 of Si in SiH2, bonded to 2 H, and to O and Hf of the surface; its sort is unchecked against measurements", "r²SCAN": 104.9, "HSE06": 104.99, "PBEsol": 104.94}], "agreement": {"margin": 0.1, "all methods": {"on_each_member's_sign": {"agree": 3, "disagree": 0}, "on_each_pair's_order": {"agree": 3, "disagree": 0}}, "HSE06 against r²SCAN": {"on_each_member's_sign": {"agree": 3, "disagree": 0}, "on_each_pair's_order": {"agree": 3, "disagree": 0}, "mean_difference": 0.0633, "mean_absolute_difference_as_percent_of_the_mean_size": 0.1, "mean_absolute_difference_in_changes_between_members_as_percent_of_their_mean_size": 2.6}, "PBEsol against r²SCAN": {"on_each_member's_sign": {"agree": 3, "disagree": 0}, "on_each_pair's_order": {"agree": 3, "disagree": 0}, "mean_difference": 0.0667, "mean_absolute_difference_as_percent_of_the_mean_size": 0.1, "mean_absolute_difference_in_changes_between_members_as_percent_of_their_mean_size": 2.6}}}, {"quantity": "shift from free SiH2's Si bonded to 2 H, in eV", "methods_and_checks": ["Plane-wave PAW DFT in VASP 6.6.1, as the difference of total energies with and without a core hole, corrected on a surface for the hole's periodic images. Each functional takes the same structure, which r²SCAN+rVV10 in our DFT code relaxed, mostly from a learned potential's proposal. Each element's binding energies are tied to one measured line, so the functionals' agreement on their size shows little, and it's their changes between members that test them. The runs have a frozen core, and on our test molecules r²SCAN's 2p shifts of Al, Si, P and S were on average 6 to 7% larger than all-electron PySCF's, by up to 0.6 eV, and some metals' were off by as large a share or more. A small shift whose initial- and final-state parts nearly cancel can be off by a larger one. A member with unlike atoms of an element gives the sort that its note names. Unless the quantity names an element, that atom can be of another element from one member to the next, as the one that binds comes first. Outside metals each face has its own zero, its vacuum level, so a change of binding energy between faces includes that of their potentials, and spectra wouldn't show it as it stands. Members can differ in their site and coverage, and their own records have the known errors."], "members": [{"member": "hydroxylated α-Al₂O₃(0001), with 15.3 bridging OH per nm²", "note": "2p3/2 of Si in SiH2, bonded to 2 H, and to O of the surface; counted from free SiH2's Si bonded to 2 H; its sort is unchecked against measurements", "r²SCAN": -4.15, "HSE06": -4.13, "PBEsol": -4.2}, {"member": "α-cristobalite SiO₂(101) with 4.9 single silanols per nm²", "note": "2p3/2 of Si in SiH2, bonded to 2 H, and to O of the surface; counted from free SiH2's Si bonded to 2 H; its sort is unchecked against measurements", "r²SCAN": -2.24, "HSE06": -2.2, "PBEsol": -2.3}, {"member": "hydroxylated monoclinic HfO₂(-111), with 2.3 terminal OH and 2.3 bridging OH per nm²", "note": "2p3/2 of Si in SiH2, bonded to 2 H, and to O and Hf of the surface; counted from free SiH2's Si bonded to 2 H; its sort is unchecked against measurements", "r²SCAN": -3.38, "HSE06": -3.32, "PBEsol": -3.48}], "agreement": {"margin": 0.1, "all methods": {"on_each_member's_sign": {"agree": 3, "disagree": 0}, "on_each_pair's_order": {"agree": 3, "disagree": 0}}, "HSE06 against r²SCAN": {"on_each_member's_sign": {"agree": 3, "disagree": 0}, "on_each_pair's_order": {"agree": 3, "disagree": 0}, "mean_difference": 0.04, "mean_absolute_difference_as_percent_of_the_mean_size": 1.2, "mean_absolute_difference_in_changes_between_members_as_percent_of_their_mean_size": 2.1}, "PBEsol against r²SCAN": {"on_each_member's_sign": {"agree": 3, "disagree": 0}, "on_each_pair's_order": {"agree": 3, "disagree": 0}, "mean_difference": -0.07, "mean_absolute_difference_as_percent_of_the_mean_size": 2.1, "mean_absolute_difference_in_changes_between_members_as_percent_of_their_mean_size": 2.6}}}, {"quantity": "shift from the substrate's own line, of a surface atom that the species has changed, in eV", "methods_and_checks": ["Plane-wave PAW DFT in VASP 6.6.1, as the difference of total energies with and without a core hole, corrected on a surface for the hole's periodic images. Each functional takes the same structure, which r²SCAN+rVV10 in our DFT code relaxed, mostly from a learned potential's proposal. Each element's binding energies are tied to one measured line, so the functionals' agreement on their size shows little, and it's their changes between members that test them. The runs have a frozen core, and on our test molecules r²SCAN's 2p shifts of Al, Si, P and S were on average 6 to 7% larger than all-electron PySCF's, by up to 0.6 eV, and some metals' were off by as large a share or more. A small shift whose initial- and final-state parts nearly cancel can be off by a larger one. A member with unlike atoms of an element gives the sort that its note names. Unless the quantity names an element, that atom can be of another element from one member to the next, as the one that binds comes first. Outside metals each face has its own zero, its vacuum level, so a change of binding energy between faces includes that of their potentials, and spectra wouldn't show it as it stands. Members can differ in their site and coverage, and their own records have the known errors."], "members": [{"member": "hydroxylated α-Al₂O₃(0001), with 15.3 bridging OH per nm²", "note": "1s of surface O bonded to H and 2 Al, and to Si of the species; its sort is unchecked against measurements", "r²SCAN": 2.42, "HSE06": 2.4, "PBEsol": 2.29}, {"member": "α-cristobalite SiO₂(101) with 4.9 single silanols per nm²", "note": "1s of surface O bonded to H and Si, and to Si of the species; its sort is unchecked against measurements", "r²SCAN": 1.84, "HSE06": 1.82, "PBEsol": 1.79}, {"member": "hydroxylated monoclinic HfO₂(-111), with 2.3 terminal OH and 2.3 bridging OH per nm²", "note": "4f7/2 of surface Hf bonded to 6 O, and to Si of the species; its sort is unchecked against measurements", "r²SCAN": -0.4, "HSE06": -0.41, "PBEsol": -0.33}], "agreement": {"margin": 0.1, "all methods": {"on_each_member's_sign": {"agree": 3, "disagree": 0}, "on_each_pair's_order": {"agree": 3, "disagree": 0}}, "HSE06 against r²SCAN": {"on_each_member's_sign": {"agree": 3, "disagree": 0}, "on_each_pair's_order": {"agree": 3, "disagree": 0}, "mean_difference": -0.0167, "mean_absolute_difference_as_percent_of_the_mean_size": 1.1, "mean_absolute_difference_in_changes_between_members_as_percent_of_their_mean_size": 0.4}, "PBEsol against r²SCAN": {"on_each_member's_sign": {"agree": 3, "disagree": 0}, "on_each_pair's_order": {"agree": 3, "disagree": 0}, "mean_difference": -0.0367, "mean_absolute_difference_as_percent_of_the_mean_size": 5.4, "mean_absolute_difference_in_changes_between_members_as_percent_of_their_mean_size": 7.1}}}]}